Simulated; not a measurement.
{"formula": "Ni3Pd3Sn2", "space_group": "Pmmm", "property": "relaxed structure and formation energy", "method": {"name": "r²SCAN", "program": "dft", "known_error": "On alloys and other crystals with few anions or none in our tests, it missed measured formation enthalpies by 0.05 eV per atom and volumes by 1.5% on average. Its competing phases and elements may have used any of our builds. Put on one zero, their energies agreed within 0.13 meV per atom in nine of ten, but about one magnetic run in fifty ended in another state."}, "notes": ["A learned potential took the relaxation's first steps, and DFT finished it. No distortion of lower symmetry was looked for, except any that an order of spins or orbitals brings, so the crystal may be unstable against one.", "The values with spin–orbit coupling rest on a further run, with no atom moved. All the others leave it out.", "The hull is built from a list of measured and predicted phases of these elements, in the same method. Most of those were relaxed by a learned potential and then loosely by DFT, which in a few left the potential's cell as it was.", "In our tests the cohesive energies of 22 transition metals missed by 0.4 eV per atom on average, and a compound carries its elements' errors in proportion.", "The states at the Fermi level are averaged over about 0.1 eV.", "A label such as Ni1 counts that element's sites, in the structure's order.", "Our list of phases has no other structure of this formula, so none was compared.", "r²SCAN puts grey tin, the reference for Sn, about 0.1 eV per atom too far below white tin, the metal (against the real difference in Mehl et al., arXiv:2010.07168). So a metal's formation energy can be about 0.1 eV too high for each Sn atom, as our fit to measured intermetallics also finds, with a wide scatter. That changes its energy above the hull only where elemental Sn is a competing phase."], "values": {"formation_energy_eV_per_atom": -0.267, "energy_above_hull_meV_per_atom": 63, "cohesive_energy_eV_per_atom": 4.36, "band_gap_eV": 0.0, "states_at_fermi_level_per_eV_per_atom": 0.39, "unenhanced_sommerfeld_coefficient_mJ_per_K2_per_mol_of_atoms": 0.93, "density_g_per_cm3": 10.6, "volume_Å3_per_atom": 14.35, "magnetic_order": "none", "formation_energy_with_spin_orbit_eV_per_atom": -0.265, "band_gap_with_spin_orbit_eV": 0.0, "states_at_fermi_level_with_spin_orbit_per_eV_per_atom": 0.43, "dimensions_of_bonding": 3, "is_polar": false, "nearest_neighbours_Å": {"Ni–Pd": 2.66, "Ni–Sn": 2.68}, "neighbours": {"Ni1": "4 Pd at 2.66 Å, 4 Sn at 2.68 Å and 4 Ni at 2.74 Å [cuboctahedron]", "Ni2": "8 Pd (4 at 2.74 and 4 at 2.78 Å) and 4 Sn at 2.76 Å [cuboctahedron]", "Ni3": "4 Pd at 2.66 Å, 4 Sn at 2.68 Å and 4 Ni at 2.74 Å [cuboctahedron]", "Pd1": "4 Ni at 2.74 Å, 4 Sn at 2.76 Å and 4 Pd at 2.78 Å [cuboctahedron]", "Pd2": "6 Ni (4 at 2.66 and 2 at 2.78 Å), 4 Sn at 2.74 Å and 2 Pd at 2.78 Å [cuboctahedron]", "Sn": "6 Ni (4 at 2.68 and 2 at 2.76 Å) and 6 Pd (4 at 2.74 and 2 at 2.76 Å) [cuboctahedron]"}, "shortest_distances_of_other_pairs_Å": {"Sn–Sn": 3.7}, "lowest_mixture_of_other_formulas": [{"formula": "Pd2Sn", "space_group": "Pnma", "share_of_atoms": 0.562, "formation_energy_eV_per_atom": -0.528, "structure_is_from": "the Materials Project"}, {"formula": "Ni", "share_of_atoms": 0.281}, {"formula": "Ni3Sn2", "space_group": "Pnma", "share_of_atoms": 0.156, "formation_energy_eV_per_atom": -0.215, "structure_is_from": "the Materials Project"}], "energy_above_that_mixture_meV_per_atom": 63}, "structure": {"cell": {"a": 3.877, "b": 3.882, "c": 7.628}, "sites": [["Ni", "1a", 0, 0, 0], ["Ni", "1c", 0, 0, 0.5], ["Ni", "1f", 0.5, 0.5, 0], ["Pd", "1h", 0.5, 0.5, 0.5], ["Pd", "2r", 0, 0.5, 0.2392], ["Sn", "2s", 0.5, 0, 0.2425]], "relaxed_in": "r²SCAN", "before_relaxation": {"source": "a guess, made by putting other elements into another crystal's structure, and relaxing or resizing it with learned potentials", "space_group": "Pmmm", "cell": {"a": 3.87, "b": 3.879, "c": 7.677}, "sites": [["Ni", "1a", 0, 0, 0], ["Ni", "1c", 0, 0, 0.5], ["Ni", "1f", 0.5, 0.5, 0], ["Pd", "1h", 0.5, 0.5, 0.5], ["Pd", "2r", 0, 0.5, 0.2401], ["Sn", "2s", 0.5, 0, 0.2426]]}}, "notes_on_the_results": {"notes": ["The formation energy is relative to ferromagnetic fcc Ni, fcc Pd (ferromagnetic in r²SCAN, unlike the real metal; the moments lower that metal by about 10 meV per Pd atom) and grey Sn.", "The relaxed crystal is itself among the listed phases, one built by analogy with a form of Pd₃Pt₃Sn₂.", "No lower state came from starting with parallel or opposed spins."]}, "run_times": {"relaxation_and_ground_state": ["The learned potential PET-OMat, first guess at the structure, which DFT may not use (8 atoms): 8 s on 4 vCPUs (AMD EPYC).", "r²SCAN single point, 11 runs (8 atoms): from 8 s (294 k-points, light settings) to 29 s (800 k-points) on 4 vCPUs (AMD EPYC), summing to 3.5 min.", "r²SCAN single point, 2 runs (16 atoms, spin-polarised, light settings): 21 s (160 k-points) and 26 s (150 k-points) on 16 vCPUs (AMD EPYC).", "r²SCAN relaxation (8 atoms, 320 k-points, 5 steps): 9 s on 16 vCPUs (AMD EPYC).", "r²SCAN single point with band energies (8 atoms, 392 k-points, bands at 304 k-points): 10 s on 16 vCPUs (AMD EPYC).", "r²SCAN single point with density of states (8 atoms, 160 k-points, 1,280-point k-mesh for the density of states): 23 s on 4 vCPUs (AMD EPYC).", "r²SCAN+SOC single point with density of states (8 atoms, 160 k-points, 1,280-point k-mesh for the density of states): 27 s on 16 vCPUs (AMD EPYC).", "Together these used 41 vCPU-minutes."]}}